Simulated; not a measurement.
{"formula": "K2InSn2Cl7", "space_group": "Imm2", "property": "refractive index and optical absorption", "method": {"name": "r²SCAN+rVV10 by independent particles, moved to HSE06's gap, without excitons, local fields, phonons or spin–orbit coupling", "program": "dft", "known_error": "In our tests on 54 crystals with direct gaps over 1.2 eV, it missed the refractive index measured below the gap by 3% on average, while Abbe numbers were about a quarter too high, and absorption near the edge was often only half the measured."}, "notes": ["The onsets share the error of HSE06's gap. In our tests on 31 oxides and halides of Zn, Cd, Ga, In, Ge, Sn or Sb, HSE06's gap was nearly always narrower than the measured one, by 0.55 eV on average.", "If this is a halide perovskite, its gap with the coupling is far too narrow: in our tests by 0.5 eV with germanium, and in static cubic cells by 1.1 to 2.1 with tin and 1.5 with lead.", "Coordinates of k are in the reciprocal axes of the conventional cell.", "The remaining notes are on the crystal's structure and ground state.", "The gap of a halide in r²SCAN+rVV10 is typically 25 to 35% too narrow, by our tests.", "With spin–orbit coupling a gap in r²SCAN+rVV10 is usually too narrow, so it needn't be nearer the real one than the gap without."], "caution": "Some of these results are doubtful; see the notes after them.", "values": {"refractive_index_at_long_wavelengths": 1.93, "electronic_permittivity": 3.73, "refractive_index_at_589_nm": 2.05, "refractive_index_at_589_nm_by_polarisation": {"along a": 2.19, "along b": 2.01, "along c": 1.94}, "birefringence_at_long_wavelengths": 0.159, "birefringence_at_589_nm": 0.258, "abbe_number": 8.1, "onset_of_direct_absorption_at_1_per_μm_eV": 2.84, "onset_above_band_gap_eV": 0.0, "onset_of_direct_absorption_at_10_per_μm_eV": 3.35, "direct_absorption_at_589_nm_per_μm": 0, "efficiency_of_an_ideal_solar_cell_0.5_μm_thick_by_direct_absorption_percent": 6.5}, "structure": {"cell": {"a": 5.576, "b": 23.839, "c": 6.042}, "sites": [["K", "4d", 0, 0.2817, 0], ["In", "2a", 0, 0, 0.4253], ["Sn", "4d", 0, 0.3891, 0.5659], ["Cl", "2b", 0, 0.5, 0.6634], ["Cl", "4d", 0, 0.1006, 0.0919], ["Cl", "4d", 0, 0.2673, 0.4937], ["Cl", "4d", 0, 0.4064, 0.1593]], "relaxed_in": "r²SCAN+rVV10", "starting_structure": "a calculated one from the Alexandria database"}, "ground_state": {"method": "r²SCAN+rVV10", "program": "dft", "energy_above_hull_meV_per_atom": 119, "magnetic_order": "none"}, "notes_on_the_results": {"notes": ["Every transition is moved up by 0.41 eV, which makes the least direct gap 2.84 eV, as in HSE06. That is also its band gap.", "The transition across r²SCAN+rVV10's least direct gap, at the zone-boundary point k = (0.5, 0.5, 0.5), is allowed: its Kane energy 2|p|²/m is 3.49 eV, as a mean over polarisations (10 along a, 0.04 along b and 0.00 along c).", "Some polarisation reaches 1 per μm at 2.84 eV, and at 3.25 eV all of them do, a spread of 0.41 eV. By axis, it is first reached at 2.84 eV along a, 3.25 eV along b and 3.16 eV along c.", "Up to 10 eV, the mean ε₂, smoothed by 0.1 eV, has peaks of 3.0 at 4.3 eV and 4.5 at 6.0 eV.", "Sunlight (AM1.5G) offers 2.8 mA/cm² above the band gap of 2.84 eV, of which a film 500 nm thick on a mirror, with no reflection at its front, absorbs 2.8. With only the radiative loss of a perfect absorber with that gap, a film's efficiency would be 6.5%.", "Spin–orbit coupling, which is left out, narrows the least direct gap by 0.11 eV, and may move the onsets by as much. The Abbe number would be lower, with the edge so near to blue light.", "The remaining notes are on the crystal's structure and ground state.", "The crystal's relaxation moved far from the starting structure."]}, "run_times": {"this_property": ["HSE06 single point with band energies (12 atoms, 25 k-points, bands at 3 k-points): 14 s on 16 vCPUs (AMD EPYC).", "r²SCAN+rVV10 single point with independent-particle optics (12 atoms, 48 k-points, 24-point k-mesh for the optics, 124 bands, k·p interpolation between the k-points): 35 s on 4 vCPUs (AMD EPYC).", "r²SCAN+rVV10 single point with independent-particle optics (12 atoms, 48 k-points, 1 k-point for the optics, 25 empty bands): 30 s on 4 vCPUs (AMD EPYC).", "Together these used 8.1 vCPU-minutes."]}}